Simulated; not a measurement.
{"stack_from_the_bottom_up": "Ru(0001) | one sheet of graphene | Ru(0001)", "subject": "The electrical resistance and the adhesion of a thin crystalline layer between two conductors, as at the floor of a via in a chip's wiring.", "series": ["Conductors on both sides of one sheet of graphene (what changes is the conductor, and with it the match of the lattices)", "Ru(0001) | one sheet of graphene | another conductor (what changes is that conductor, and with it the match of the lattices)", "Liners between two crystals of Ru(0001) (what changes is the liner, which is one sheet, a film of about 1 nm, or a few such films)"], "method": {"structure": "Plane-wave PAW r²SCAN+rVV10 in our DFT code, at 0 K, with a smooth cutoff centred on 450 eV and no spin–orbit coupling. The slab has 162 atoms and 83 Å², with vacuum beyond it and a dipole correction. Its crystals share one plane lattice, at which each bulk was relaxed along the normal. Each lead's outer planes keep that bulk's spacing, and the upper ones move as one block. The rest was relaxed with 12 k-points in the plane and 0.2 eV of Gaussian smearing, without spin.", "search": "The learned potentials PET-MAD-XS and PET-MAD proposed forms, in 360 relaxations and short anneals. Those varied each crystal's translation and twin, and the number of each lead's atoms at its face (by whole formula units), which come from or go to its bulk. 2 of 2 independent searches ended within 0.01 J/m² of PET-MAD's lowest. r²SCAN+rVV10 relaxed 4 forms, and the lowest that kept both leads' crystals whole is given. The faces, their terminations and orientation, and the repeat were chosen, and not searched. The interfaces were kept sharp, so mixing and reaction weren't tried.", "resistance": "Landauer transmission at zero bias between two semi-infinite perfect crystals, from plane-wave PAW DFT in our DFT code, in r²SCAN, PBEsol and LAK (the meta-GGA of Lebeda, Aschebrock and Kümmel), all on one structure. The junction's potential comes from a slab of 305 atoms, with about 15 Å or more of each crystal, k-points that span 38 Å or more, a Gaussian smearing of 0.1 eV and no search for lower electronic states. Each crystal's potential comes from a bulk run of its own. The plane waves fade out smoothly around 450 eV in r²SCAN, 390 eV in PBEsol and 570 eV in LAK. The conductance per area, G, is averaged over the electrons' energies at 300 K, with the atoms at rest, and is summed over 74 inequivalent k-points in r²SCAN, on a fixed mesh of 12×12. With G₁ and G₂ the perfect crystals' ballistic conductances, the specific resistance is 1/G − (1/G₁ + 1/G₂)/2, a formula that takes the arriving electrons' directions to be randomised. 1 fΩ m² is 10⁻¹⁵ Ω m².", "adhesion": "The work of adhesion parts two materials. A bare lead is left with a perfect, pure face, for which any atoms come from or go to its bulk, and a film stays on its other side. The stack has the same layers from both ends, so only its upper side was parted. Each half keeps the stack's plane lattice, and was shaken and relaxed by r²SCAN+rVV10, with no search for reconstructions. The energies are single points with 22 k-points and 0.15 eV of smearing, extrapolated to none, each with a search for lower electronic states, which tries other magnetic orders in r²SCAN+rVV10 only. rev-vdW-DF2 and vdW-DF-cx use r²SCAN+rVV10's structures, scaled evenly to their own mean volume of the two leads."}, "checks_and_errors": {"resistance": "This method missed its lab check. On sharp joins of 27 pairs of elemental metals, the main method differed from the resistances measured in cold, mostly sputtered multilayers by a factor of 1.8 on average, with 16 too high, and several off by over threefold. A magnet counted by a quarter of the sum of its two spins' resistances. Without the 4 pairs that mix most in those samples the mean factor was 1.6. Where two pairs' measurements differ by over 75%, it ordered them rightly 83% of the time. Through a layer of h-BN it was many orders of magnitude under the one measurement, whose transferred sheet may not have been in clean contact. We found no usable measurement for a conducting liner, a residue or a compound's join. As a second code, SIESTA with TBtrans repeated 88 of our smaller junctions in PBEsol, on the same structures and by the same formula. Of those, 53 had a liner or residue, and 81 were drawn at random. It gave no result on 2 more. It hadn't finished 2 more. Our DFT code's whole resistance differed from SIESTA's by a median 1.9%, and by at most 17%.", "adhesion": "Works of adhesion missed our lab check, on 12 similar pairs, nearly all with Cu. Clean cells at 0 K differed from the measurements, most of which were made hot, by 99% of their size on average (10 too high).", "our_tests_of_these_stacks": "In 12 stacks, longer leads with refined k-points moved the resistance by under 4%, but by 9% through graphene. In eight, denser k-points moved the work by under 1%. Relaxing 4 Å more of each lead moved the work by up to 3%, and the resistance by up to 4% in six joins and by 5, 9 and 21% through three crystalline films. In 11 such stacks drawn at random, a search of twice the effort from another seed found a form over 0.01 J/m² lower once, by 0.08 J/m². The match matters more: Mo(001) | TiN(001) | Mo(001) had about three times the resistance and twice the adhesion with Mo[100] along TiN[110], atom for atom, as with their cube axes aligned, at 8:9 cells.", "limits": "The film has no vacancies or grain boundaries, and its atoms are at rest, so it lacks a real film's own resistivity, and its resistance needn't rise with its thickness. A real liner is often amorphous, off its formula or oxidised. A small repeat has no widely spaced misfit dislocations, and fixes the crystals' orientation and strain."}, "layers_in_r²SCAN+rVV10": {"lower Ru": {"crystal": "hcp", "surface_cells": 13, "principal_strains_in_the_plane_percent": [0.5, 0.5], "strain_along_the_normal_percent": -0.3}, "graphene": {"crystal": "graphene", "surface_cells": 16, "principal_strains_in_the_plane_percent": [-0.5, -0.5], "height_from_its_lowest_atom_to_its_highest_A": 0.97, "mean_and_largest_distance_of_an_atom_from_its_crystal's_site_A": [0.35, 0.49], "least_angle_between_its_closest_rows_(zigzag_in_the_sheet)_and_those_of_the_crystal_below_deg": 14}, "upper Ru": {"crystal": "hcp", "surface_cells": 13, "principal_strains_in_the_plane_percent": [0.5, 0.5], "strain_along_the_normal_percent": -0.3, "least_angle_between_its_closest_rows_(zigzag_in_the_sheet)_and_those_of_the_crystal_below_deg": 14}, "atoms_added_to_the_lower_and_the_upper_lead's_perfect_face": [0, 0]}, "resistance": {"by_method": {"r²SCAN": {"specific_resistance_fOhm_m2": 2.42, "conductance_per_fOhm_m2": 0.3315, "perfect_crystal's_ballistic_conductance_per_fOhm_m2": 1.68, "percent_of_channels_reflected": 80.3, "change_in_the_resistance_on_every_other_k_point_percent": 0.2}, "PBEsol": {"specific_resistance_fOhm_m2": 2.24, "conductance_per_fOhm_m2": 0.353, "perfect_crystal's_ballistic_conductance_per_fOhm_m2": 1.68, "percent_of_channels_reflected": 78.9, "change_in_the_resistance_on_every_other_k_point_percent": 0.1}, "LAK": {"specific_resistance_fOhm_m2": 2.63, "conductance_per_fOhm_m2": 0.3103, "perfect_crystal's_ballistic_conductance_per_fOhm_m2": 1.69, "percent_of_channels_reflected": 81.6, "change_in_the_resistance_on_every_other_k_point_percent": -0.1}}, "range_across_methods_as_percent_of_their_mean": 16.2, "what_it_adds_to_a_via_of_10_by_10_nm_in_r²SCAN_ohm": 24.2}, "adhesion": {"graphene | upper Ru": {"work_of_adhesion_J_m2": {"r²SCAN+rVV10": 1.39, "rev-vdW-DF2": 1.2, "vdW-DF-cx": 1.44}, "work_functions_of_the_parted_faces_in_r²SCAN+rVV10_eV": {"lower half": 3.72, "upper half": 5.04}}}, "with_copper_for_comparison": {"Cu(111) | one sheet of graphene | Cu(111)": {"specific_resistance_fOhm_m2": {"r²SCAN": 21.9, "PBEsol": 17.9, "LAK": 26.0}, "work_of_adhesion_J_m2": {"r²SCAN+rVV10": 0.52, "rev-vdW-DF2": 0.4, "vdW-DF-cx": 0.48}}}, "bonds_and_charges_in_r²SCAN+rVV10": {"lower Ru | graphene": {"spacing_of_the_two_first_layers_A": 2.55, "their_ranges_of_heights_A": [0.12, 0.97], "pairs_of_the_two_materials": {"Ru-C": {"shortest_A": 2.2, "within_2.65_A": {"per_nm2": 19.4, "mean_A": 2.34}}}, "atoms_at_the_interface": {"lower Ru": {"Ru": {"atoms": 13, "mean_bader_charge_e": 0.07}}, "graphene": {"C": {"atoms": 32, "mean_bader_charge_e": -0.08}}}}, "graphene | upper Ru": {"spacing_of_the_two_first_layers_A": 2.55, "their_ranges_of_heights_A": [0.97, 0.12], "pairs_of_the_two_materials": {"C-Ru": {"shortest_A": 2.2, "within_2.65_A": {"per_nm2": 19.4, "mean_A": 2.34}}}, "atoms_at_the_interface": {"graphene": {"C": {"atoms": 32, "mean_bader_charge_e": -0.08}}, "upper Ru": {"Ru": {"atoms": 13, "mean_bader_charge_e": 0.07}}}}, "the leads' deeper relaxed planes": {"lower Ru": {"Ru": {"atoms": 26, "mean_bader_charge_e": 0.02}}, "upper Ru": {"Ru": {"atoms": 26, "mean_bader_charge_e": 0.02}}}, "net_bader_charge_e_per_nm2": {"lower Ru": 1.6, "graphene": -3.2, "upper Ru": 1.6}}, "notes": ["The graphene is buckled or distorted, with its atoms 0.3 Å from its crystal's sites on average, and up to 0.5 Å."], "structure": {"about": "The relaxed slab. Its first 26 atoms and its next 26 are perfect crystal, which the lower and the upper lead continue.", "cell_A": [[9.7713, 0.0, 0.0], [-4.8857, 8.4622, 0.0], [0.0, 0.0, 36.0]], "atoms_A": [["Ru", 0.0, 0.0, 8.621], ["Ru", -0.752, 2.604, 8.621], ["Ru", -1.503, 5.208, 8.621], ["Ru", -2.255, 7.811, 8.621], ["Ru", 1.879, 1.953, 8.621], ["Ru", 1.127, 4.557, 8.621], ["Ru", 0.376, 7.16, 8.621], ["Ru", 4.51, 1.302, 8.621], ["Ru", 3.758, 3.906, 8.621], ["Ru", 3.007, 6.509, 8.621], ["Ru", 7.141, 0.651, 8.621], ["Ru", 6.389, 3.255, 8.621], ["Ru", 5.637, 5.858, 8.621], ["Ru", -3.758, 7.377, 6.5], ["Ru", 0.376, 1.519, 6.5], ["Ru", -0.376, 4.123, 6.5], ["Ru", -1.127, 6.726, 6.5], ["Ru", 3.007, 0.868, 6.5], ["Ru", 2.255, 3.472, 6.5], ["Ru", 1.503, 6.075, 6.5], ["Ru", 5.637, 0.217, 6.5], ["Ru", 4.886, 2.821, 6.5], ["Ru", 4.134, 5.424, 6.5], ["Ru", 3.382, 8.028, 6.5], ["Ru", 7.516, 2.17, 6.5], ["Ru", 6.765, 4.774, 6.5], ["Ru", 7.823, 0.091, 26.342], ["Ru", 7.072, 2.694, 26.342], ["Ru", 6.32, 5.298, 26.342], ["Ru", -4.203, 7.902, 26.342], ["Ru", -0.069, 2.043, 26.342], ["Ru", -0.821, 4.647, 26.342], ["Ru", -1.572, 7.251, 26.342], ["Ru", 2.562, 1.392, 26.342], ["Ru", 1.81, 3.996, 26.342], ["Ru", 1.058, 6.6, 26.342], ["Ru", 5.192, 0.741, 26.342], ["Ru", 4.441, 3.345, 26.342], ["Ru", 3.689, 5.949, 26.342], ["Ru", 6.696, 1.175, 28.462], ["Ru", 5.944, 3.779, 28.462], ["Ru", 5.192, 6.383, 28.462], ["Ru", 9.326, 0.524, 28.462], ["Ru", -1.196, 3.128, 28.462], ["Ru", -1.948, 5.732, 28.462], ["Ru", -2.7, 8.336, 28.462], ["Ru", 1.434, 2.477, 28.462], ["Ru", 0.683, 5.081, 28.462], ["Ru", -0.069, 7.685, 28.462], ["Ru", 4.065, 1.826, 28.462], ["Ru", 3.313, 4.43, 28.462], ["Ru", 2.562, 7.034, 28.462], ["Ru", -3.758, 7.422, 14.925], ["Ru", 0.36, 1.527, 14.89], ["Ru", -0.333, 4.065, 14.999], ["Ru", -1.127, 6.797, 15.009], ["Ru", 3.029, 0.867, 14.896], ["Ru", 2.263, 3.441, 14.91], ["Ru", 1.466, 6.087, 14.927], ["Ru", 5.644, 0.246, 14.901], ["Ru", 4.899, 2.85, 14.978], ["Ru", 4.141, 5.423, 14.887], ["Ru", 3.386, 8.026, 14.977], ["Ru", 7.524, 2.142, 14.901], ["Ru", 6.817, 4.78, 14.953], ["Ru", -0.008, 0.008, 12.873], ["Ru", -0.758, 2.602, 12.869], ["Ru", -1.494, 5.2, 12.882], ["Ru", -2.248, 7.81, 12.894], ["Ru", 1.886, 1.944, 12.868], ["Ru", 1.129, 4.55, 12.876], ["Ru", 0.365, 7.163, 12.891], ["Ru", 4.512, 1.301, 12.868], ["Ru", 3.763, 3.891, 12.849], ["Ru", 2.991, 6.526, 12.859], ["Ru", 7.139, 0.649, 12.883], ["Ru", 6.393, 3.26, 12.89], ["Ru", 5.65, 5.869, 12.857], ["Ru", -3.76, 7.38, 10.735], ["Ru", 0.372, 1.517, 10.738], ["Ru", -0.378, 4.127, 10.75], ["Ru", -1.131, 6.723, 10.749], ["Ru", 3.005, 0.861, 10.737], ["Ru", 2.25, 3.469, 10.736], ["Ru", 1.5, 6.073, 10.739], ["Ru", 5.634, 0.213, 10.739], ["Ru", 4.887, 2.82, 10.744], ["Ru", 4.133, 5.429, 10.748], ["Ru", 3.378, 8.028, 10.739], ["Ru", 7.509, 2.171, 10.736], ["Ru", 6.766, 4.777, 10.745], ["C", 2.36, 0.806, 17.855], ["C", 4.802, 0.821, 17.949], ["C", 7.24, 0.82, 17.967], ["C", -0.096, 0.803, 17.84], ["C", -3.747, 7.225, 17.131], ["C", -1.286, 7.2, 17.318], ["C", 1.161, 7.134, 17.685], ["C", 3.545, 7.242, 17.13], ["C", 4.8, 5.046, 17.0], ["C", -2.537, 5.036, 17.142], ["C", -0.083, 5.04, 17.107], ["C", 2.365, 5.047, 17.013], ["C", 3.606, 2.89, 17.228], ["C", 5.986, 3.014, 17.84], ["C", -1.3, 2.999, 17.861], ["C", 1.158, 2.961, 17.618], ["C", -2.542, 7.863, 17.644], ["C", -0.08, 7.836, 17.832], ["C", 2.399, 7.82, 17.833], ["C", 4.783, 7.928, 17.278], ["C", 6.028, 5.779, 17.014], ["C", -1.301, 5.794, 17.107], ["C", 1.155, 5.797, 17.123], ["C", 3.59, 5.78, 16.996], ["C", 4.844, 3.586, 17.123], ["C", 7.223, 3.71, 17.735], ["C", -0.099, 3.639, 17.345], ["C", 2.359, 3.6, 17.101], ["C", 3.596, 1.564, 17.821], ["C", 6.03, 1.554, 17.963], ["C", 8.465, 1.553, 17.949], ["C", 1.142, 1.56, 17.856], ["Ru", 6.688, 1.177, 20.076], ["Ru", 5.931, 3.75, 19.985], ["Ru", 5.186, 6.354, 20.062], ["Ru", 9.364, 0.513, 20.036], ["Ru", -1.205, 3.159, 20.052], ["Ru", -1.971, 5.733, 20.067], ["Ru", -2.7, 8.266, 19.954], ["Ru", 1.392, 2.535, 19.963], ["Ru", 0.698, 5.073, 20.073], ["Ru", -0.069, 7.64, 20.037], ["Ru", 4.013, 1.82, 20.01], ["Ru", 3.306, 4.458, 20.062], ["Ru", 2.558, 7.036, 19.986], ["Ru", 7.839, 0.073, 22.104], ["Ru", 7.067, 2.709, 22.114], ["Ru", 6.318, 5.299, 22.095], ["Ru", -4.192, 7.899, 22.071], ["Ru", -0.07, 2.05, 22.086], ["Ru", -0.827, 4.656, 22.095], ["Ru", -1.579, 7.252, 22.069], ["Ru", 2.553, 1.4, 22.08], ["Ru", 1.817, 3.998, 22.093], ["Ru", 1.066, 6.592, 22.089], ["Ru", 5.179, 0.731, 22.105], ["Ru", 4.437, 3.34, 22.073], ["Ru", 3.691, 5.951, 22.08], ["Ru", 6.696, 1.171, 24.214], ["Ru", 5.943, 3.779, 24.218], ["Ru", 5.196, 6.387, 24.224], ["Ru", 9.33, 0.527, 24.223], ["Ru", -1.192, 3.131, 24.226], ["Ru", -1.946, 5.739, 24.225], ["Ru", -2.696, 8.339, 24.213], ["Ru", 1.436, 2.473, 24.213], ["Ru", 0.687, 5.083, 24.224], ["Ru", -0.068, 7.682, 24.227], ["Ru", 4.064, 1.823, 24.218], ["Ru", 3.321, 4.429, 24.226], ["Ru", 2.566, 7.034, 24.223]]}, "run_times": ["r²SCAN+rVV10 relaxation of a bulk crystal, in our DFT code, 2 runs (2 to 4 atoms): 7 to 8 s each on 8 vCPUs (AMD EPYC).", "r²SCAN+rVV10 relaxation of the bulk crystals on their common plane lattice, in our DFT code (2 atoms): 22 s on 16 vCPUs (AMD EPYC).", "search for the stack's forms with the learned potentials PET-MAD-XS and PET-MAD, 2 runs (162 atoms): 1,565 to 2,617 s each on 16 vCPUs (AMD EPYC).", "r²SCAN+rVV10 relaxation of the stack, in our DFT code, 4 runs (161 to 162 atoms): 51 to 70 s each on one H200.", "r²SCAN+rVV10 single point of a strained bulk crystal, in our DFT code (2 atoms): 17 s on 16 vCPUs (AMD EPYC).", "r²SCAN+rVV10 single point, in our DFT code, 3 runs (65 to 162 atoms): 38 to 82 s each on one H200.", "r²SCAN+rVV10 relaxation of one of the parted halves, in our DFT code, 2 runs (65 to 97 atoms): 10 to 36 s each on one H200.", "rev-vdW-DF2 relaxation of a bulk crystal, in our DFT code (2 atoms): 6 s on 16 vCPUs (AMD EPYC).", "rev-vdW-DF2 single point, in our DFT code, 3 runs (65 to 162 atoms): 18 to 40 s each on one H200.", "vdW-DF-cx relaxation of a bulk crystal, in our DFT code (2 atoms): 7 s on 16 vCPUs (AMD EPYC).", "vdW-DF-cx single point, in our DFT code, 3 runs (65 to 162 atoms): 18 to 38 s each on one H200.", "r²SCAN transmission in our DFT code (305 atoms): 162 s on one H200.", "PBEsol transmission in our DFT code (305 atoms): 147 s on one H200.", "LAK transmission in our DFT code (305 atoms): 214 s on one H200."]}